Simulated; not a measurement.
{"formula": "MnS2", "space_group": "P2_1/c", "property": "spin–orbit splittings at the band edges", "method": {"name": "r²SCAN with spin–orbit coupling", "program": "dft", "known_error": "In our tests on 11 semiconductors with no atom heavier than tellurium, r²SCAN's split-off energies were typically 5% under the measured ones (in Carrier and Wei, arXiv:cond-mat/0403409), while its gaps are usually too narrow, and its spin splittings have had only one test against measurement (Sakano et al., arXiv:1205.3005)."}, "notes": ["The bands, and so the gap, were made self-consistent with spin–orbit coupling, with no atom moved.", "The crystal has an inversion, which with time reversal keeps every level twofold, so no band's spins are split.", "Coordinates of k are in the reciprocal axes of the conventional cell."], "structure": {"cell": {"a": 5.602, "b": 5.53, "c": 5.636, "beta": 111.47}, "sites": [["Mn", "4e", 0.2245, 0.0019, 0.2132], ["S", "4e", 0.1539, 0.133, 0.8286], ["S", "4e", 0.3487, 0.6253, 0.1329]], "relaxed_in": "r²SCAN", "starting_structure": "a calculated one from the Open Quantum Materials Database"}, "values": {"r²SCAN_gap_without_the_coupling_eV": 0.86, "r²SCAN_gap_with_the_coupling_eV": 0.86, "valence_top_at": "zone-boundary point k = (0, 0.5, 0)", "conduction_bottom_at": "Γ", "valence_spin_splitting_meV": 0, "valence_spin_splitting_coefficient_α_eV_Å": 0, "conduction_spin_splitting_meV": 0, "conduction_spin_splitting_coefficient_α_eV_Å": 0}, "measured": ["Measured on MnS2 (Pa-3): band gap 2.0 eV (approximate value quoted from Zhou et al.)."], "ground_state": {"method": "r²SCAN", "program": "dft", "energy_above_hull_meV_per_atom": 237, "magnetic_order": "none"}, "notes_on_the_results": {"notes": ["Without the coupling, neither edge is a threefold level that lies clear of the other bands, so no split-off energy is given.", "The remaining notes are on the crystal's structure and ground state.", "The crystal lies 237 meV per atom above another structure of this formula, one built by analogy with a form of VS₂, in space group P-3m1.", "Another structure of this formula, one from the Materials Project in space group Pa-3, lies 173 meV per atom below the crystal.", "At its size, the gap in r²SCAN is typically 20 to 40% too narrow, by our tests, and can be under half the real one."]}, "run_times": {"this_property": ["r²SCAN+SOC single point with band energies (12 atoms, 96 k-points, with a search for the band edges over many further k-points): 14 s on 16 vCPUs (Intel Xeon)."]}}